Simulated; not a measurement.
{"formula": "AcPuN2I", "space_group": "P2_1/m", "property": "refractive index and optical absorption", "method": {"name": "r²SCAN+rVV10 by independent particles, moved to HSE06's gap, without excitons, local fields, phonons or spin–orbit coupling", "program": "dft", "known_error": "We have no test on magnets, and in our tests on 54 other crystals with direct gaps over 1.2 eV, it missed the refractive index measured below the gap by 3% on average."}, "notes": ["Spin–orbit coupling, which is left out, splits a partly filled f shell, and may change the gap and this spectrum markedly.", "The onsets share the error of HSE06's gap. We have no test on such magnets, and in our tests on four magnetic dioxides of actinides HSE06 missed the measured gap by 0.3 eV on average.", "The remaining notes are on the crystal's structure and ground state.", "A partly filled 5f shell has several states in r²SCAN, and a calculation can end in one that is up to 0.1 eV per atom above the lowest, with another gap and another ranking of the magnetic orders.", "r²SCAN puts the filled 5f levels of plutonium too high and the empty ones too low, so the real gap may be much wider than r²SCAN's, as it was by 1.5 to 2 eV in our tests of three dioxides.", "r²SCAN+rVV10 can choose the wrong magnetic order, or give one to a crystal that really has none."], "caution": "Some of these results are doubtful; see the notes after them.", "structure": {"cell": {"a": 7.577, "b": 4.256, "c": 8.142, "beta": 106.81}, "sites": [["Ac", "2e", 0.1695, 0.25, 0.4221], ["Pu", "2e", 0.1333, 0.25, 0.9127], ["N", "2e", 0.9762, 0.25, 0.1008], ["N", "2e", 0.9974, 0.25, 0.6431], ["I", "2e", 0.5416, 0.25, 0.2364]], "relaxed_in": "r²SCAN+rVV10", "starting_structure": "a calculated one from the Alexandria database"}, "values": {"refractive_index_at_long_wavelengths": 2.5, "electronic_permittivity": 6.27, "refractive_index_at_589_nm": 2.66, "refractive_index_at_589_nm_by_polarisation": {"at 13° from c": 2.47, "at 26° from a": 2.54, "at 23° from b": 2.95}, "birefringence_at_long_wavelengths": 0.304, "birefringence_at_589_nm": 0.473, "abbe_number": null, "onset_of_direct_absorption_at_1_per_μm_eV": 1.88, "onset_above_band_gap_eV": 0.01, "onset_of_direct_absorption_at_10_per_μm_eV": 2.21, "direct_absorption_at_589_nm_per_μm": 9.1, "efficiency_of_an_ideal_solar_cell_0.5_μm_thick_by_direct_absorption_percent": 25.1}, "ground_state": {"method": "r²SCAN+rVV10", "program": "dft", "energy_above_hull_meV_per_atom": 1, "magnetic_order": "antiferromagnetic"}, "notes_on_the_results": {"notes": ["Every transition is moved up by 1.21 eV, which makes the least direct gap 1.87 eV, as in HSE06. That is also its band gap.", "The transition across r²SCAN+rVV10's least direct gap is forbidden or nearly so: its Kane energy 2|p|²/m is under 0.01 eV. No transition at that point up to 3.0 eV higher has a mean Kane energy of 1 eV.", "Some polarisation reaches 1 per μm at 1.87 eV, and at 2.05 eV all of them do, a spread of 0.18 eV. The first polarisation lies at 34° from b and the last at 36° from a, 80° apart.", "Up to 9 eV, the mean ε₂, smoothed by 0.1 eV, has peaks of 2.6 at 2.5 eV, 2.5 at 2.9 eV and 7.1 at 7.3 eV.", "Light of 589 nm lies above the direct gap, so the index there is the real part of a complex one, which we haven't tested and which can change fast with the wavelength. The mean index doesn't rise from 656 nm to 486, where it is 2.96 and 2.48, so it has no Abbe number.", "Sunlight (AM1.5G) offers 17.8 mA/cm² above the band gap of 1.87 eV, of which a film 500 nm thick on a mirror, with no reflection at its front, absorbs 17.4. With only the radiative loss of a perfect absorber with that gap, a film's efficiency would be 25.1%. That is as uncertain as the absorption near the edge.", "The shift exceeds the gap that it corrects, so the strength of the absorption near the edge is uncertain. Where that absorption is strong, the index is uncertain too, even at long wavelengths. In a magnet one shift for all transitions is crude, and those within an ion's own shell, which colour many such crystals, are missing. Its magnetic order, with its orbitals, has less symmetry than the given structure, and so adds to any difference between polarisations. Domains, or warmth, would average that part out. With Pu, spin–orbit coupling could lower the edge by anything from almost nothing to about 1.2 eV, and no value from this spectrum is corrected for that. If p, d or f levels of Pu and I form a band edge, spin–orbit coupling mixes them, which can brighten a weak or forbidden transition, though not one that parity forbids, and can shrink the spread between polarisations. r²SCAN+rVV10 misplaces the f levels of Pu, so the transitions from or to them are unreliable.", "The remaining notes are on the crystal's structure and ground state.", "The ground state's moments on plutonium are the spins alone, without the orbital moments that spin–orbit coupling brings. The real moments on plutonium, and their order, may be quite different, or they may vanish.", "In its magnetic order, a distortion strains the crystal by up to 0.5% and shifts atoms by up to 0.03 Å, which is averaged out in the structure that is given.", "The ground state's band edges weren't searched for again with spin–orbit coupling, so its gap with that may be too wide."]}, "run_times": {"this_property": ["HSE06 single point with band energies (40 atoms, 6 k-points, bands at 3 k-points, spin-polarised): 2.0 h on 32 vCPUs (Intel Xeon).", "PBEsol+U single point (40 atoms, 4 k-points, spin-polarised): 17 min on 16 vCPUs (Intel Xeon).", "PBEsol+U search for the lowest filling of the orbitals, with its SCF unconverged (40 atoms, 4 k-points, spin-polarised, light settings): 9.5 min on 4 vCPUs (Intel Xeon).", "HSE06 single point, with its SCF unconverged, 2 runs (40 atoms, 6 k-points, spin-polarised): 10 to 12 min each on 32 vCPUs (Intel Xeon).", "r²SCAN+rVV10 single point with independent-particle optics, with its SCF unconverged (40 atoms, 48 k-points, 374 empty bands, spin-polarised): 36 min on 32 vCPUs (Intel Xeon).", "r²SCAN+rVV10 single point with independent-particle optics (40 atoms, 48 k-points, 374 empty bands, k·p interpolation between the k-points, spin-polarised): 4.0 h on 32 vCPUs (Intel Xeon).", "r²SCAN+rVV10 single point with independent-particle optics (40 atoms, 48 k-points, 1 k-point for the optics, 251 empty bands, spin-polarised): 76 min on 16 vCPUs (Intel Xeon).", "Together these used 248 vCPU-hours."]}}